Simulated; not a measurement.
{"formula": "NiSnGe", "space_group": "Pnma", "property": "Mössbauer parameters", "of": {"nucleus": "119Sn"}, "method": {"name": "r²SCAN", "program": "dft", "known_error": "In our tests its isomer shifts missed 27 measured ones by 0.12 mm/s on average, and its splittings were typically a quarter off, and too large for tin(II)."}, "notes": ["The parameters are for atoms at rest. Velocities are for the γ ray of 23.87 keV. The splitting has the sign of eQVzz, for the excited level's tabulated quadrupole moment Q of −132 mb (Stone, IAEA, INDC(NDS)-0833, 2021).", "The isomer shift is against CaSnO₃ or SnO₂, from the density at the nucleus by a straight line that is fitted to the measured shifts of 27 sites. How well it ranks similar crystals hasn't been tested.", "Spin–orbit coupling is left out, which can move the gradients at and beside Sn. In our tests it moved some heavy elements' by next to nothing, and Bi's in Bi₂Se₃ by over half.", "The remaining notes are on the crystal's structure and ground state.", "r²SCAN puts grey tin, the reference for Sn, about 0.1 eV per atom too far below white tin, the metal (against the real difference in Mehl et al., arXiv:2010.07168). So a metal's formation energy can be about 0.1 eV too high for each Sn atom, as our fit to measured intermetallics also finds, with a wide scatter. That changes its energy above the hull only where elemental Sn is a competing phase."], "structure": {"cell": {"a": 8.521, "b": 4.191, "c": 5.962}, "sites": [["Ni", "4c", 0.1164, 0.25, 0.2316], ["Sn", "4c", 0.3683, 0.25, 0.9943], ["Ge", "4c", 0.3781, 0.25, 0.4945]], "relaxed_in": "r²SCAN", "starting_structure": "a calculated one from the Alexandria database"}, "values": {"sites": {"Sn": {"isomer_shift_mm_per_s": 1.9, "quadrupole_splitting_mm_per_s": -0.29, "Vzz_1e21_V_per_m2": 3.42, "asymmetry": 0.31, "Vzz_axis": "at 86° to its shortest bond (to Ni)"}}}, "ground_state": {"method": "r²SCAN", "program": "dft", "energy_above_hull_meV_per_atom": 88, "magnetic_order": "none"}, "notes_on_the_results": {"notes": ["By Löwdin's projections, Sn's valence shell holds 1.42 s and 2.60 p electrons, of which the p orbital along the axis of Vzz holds 0.85 electrons, and the two across it 0.88 each on average. These counts move charge from anions to cations, so they compare only between sites with like neighbours, and to about 0.03 electron. In our tests an imbalance of under 0.2 electron followed the gradient poorly. In a few test crystals an s electron was worth about +3.6 mm/s of shift, and a p electron −0.4."]}, "run_times": {"this_property": ["r²SCAN single point with electric field gradients, 2 runs (12 atoms): 15 s (880 k-points) and 15 s (420 k-points) on 16 vCPUs (Intel Xeon).", "r²SCAN single point (12 atoms, 420 k-points): 11 s on 16 vCPUs (Intel Xeon).", "Together these used 11 vCPU-minutes."]}}